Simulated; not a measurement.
{"formula": "Ca3Pt2Bi3", "space_group": "Cmcm", "property": "optical response and colour of a metal", "method": {"name": "r²SCAN+rVV10", "program": "dft", "known_error": "In our tests on 21 metals, its reflectance near 633 nm missed the measured one by 4 percentage points in the median, but by 19 to 28 in copper, TiN and AuAl₂, and in an earlier test by 38 in VN."}, "notes": ["The spectrum is that of independent particles, without local fields or spin–orbit coupling. The free electrons' damping isn't calculated, but taken as 0.1 eV. The transitions between bands are smeared by 0.1 eV, and their lifetimes, which would smooth peaks and dips, are left out.", "A reflectance is a flat surface's at normal incidence, and the colour is that of its mirror reflection in daylight. They and ε are means over polarisations. The film is free-standing and has that mean ε, and the sunlight is AM1.5G. The sphere is far smaller than the wavelength, and a value for a range is a mean over photon energy.", "The lowest plasmon is taken as the first energy at which ε₁ rises through zero with an ε₂ under 2, or under 5 if that zero is sharp. The strongest peak of energy loss can lie far higher. Over 8 eV ε₁ often grazes zero, so the plasmon can be many eV wide, and another zero could have counted. Its energy hasn't been tested against measurement."], "values": {"unscreened_plasma_energy_of_free_electrons_eV": 2.61, "least_unscreened_plasma_energy_over_polarisations_eV": 2.19, "polarisation_of_plasmon_and_onset": "along a", "lowest_plasmon_eV": 12.49, "interband_onset_eV": null, "reflectance_percent": {"450 nm": 45, "550 nm": 43, "633 nm": 47, "650 nm": 48}, "permittivity_at_633_nm": {"ε1": 3.6, "ε2": 16}, "interband_ε2": {"0.5 eV": 32, "0.75 eV": 19, "1 eV": 16, "1.25 eV": 16, "1.5 eV": 16, "2 eV": 15, "3 eV": 12, "5 eV": 8.1}, "colour_CIELAB": {"L*": 72, "a*": 2, "b*": -1, "C*": 2}, "sunlight_absorbed_by_an_opaque_piece_percent": 53, "daylight_through_a_10_nm_film_percent": 31, "width_of_hyperbolic_range_eV": 0.0, "absorption_of_a_small_sphere_in_water_um2_per_um3": {"400 to 700 nm": 15, "700 to 1350 nm": 6.1}, "mean_interband_ε2_from_800_to_2500_nm": 19}, "structure": {"cell": {"a": 4.678, "b": 11.234, "c": 15.683}, "sites": [["Ca", "4c", 0, 0.1418, 0.25], ["Ca", "8f", 0, 0.4173, 0.1117], ["Pt", "8f", 0, 0.305, 0.6092], ["Bi", "4c", 0, 0.8467, 0.25], ["Bi", "8f", 0, 0.1316, 0.0321]], "relaxed_in": "r²SCAN+rVV10", "starting_structure": "a calculated one from the Alexandria database"}, "ground_state": {"method": "r²SCAN+rVV10", "program": "dft", "energy_above_hull_meV_per_atom": 36, "magnetic_order": "none"}, "notes_on_the_results": {"notes": ["The free electrons' plasma energy is 2.61 eV (3.1 along a, 2.5 along b and 2.2 along c). The plasmon is given for light polarised along a, where the crystal conducts best. That polarisation's ε₁ first rises through zero at 0.97 eV, but with an ε₂ of 16 that is too damped to count as a plasmon. The lowest zero that is sharp, or has little loss, is the plasmon at 12.49 eV.", "For light polarised along a, the ε₂ of the transitions between bands is already over 1 at 0.3 eV, the lowest energy that is looked at, so no onset is given. A clear window, in which it stays under 1 just above the plasmon, is looked for only where the plasmon lies under 5 eV.", "At 633 nm, depending on the polarisation, it reflects 43% along a, 47% along b and 51% along c, a contrast of 8 points.", "The absorption of a small sphere of it in water has no strong, clear peak between 0.5 and 5 eV, but rises to 58 μm² per μm³ by 5 eV. The sphere's plasmon needs ε₁ near −3.5 and a small ε₂.", "From 3.09 eV to 4.99 eV, ε₁ is negative for one polarisation and positive for another, and that is the widest of several such stretches. But to count as hyperbolic it has to be larger in size than ε₂ in both, and no such range is 0.05 eV wide. Within that stretch it comes nearest at 3.84 eV, where ε is 0.92 + 9.2i along a, 1.5 + 7.1i along b and −1.9 + 9.0i along c."]}, "run_times": {"this_property": ["r²SCAN+rVV10 single point with independent-particle optics (16 atoms, 160 k-points, 164 empty bands, k·p interpolation between the k-points): 44 min on 16 vCPUs (AMD EPYC)."]}}